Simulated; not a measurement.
{"formula": "Y4P3Se", "space_group": "I4/mmm", "property": "orbital make-up of the electronic states", "method": {"name": "r²SCAN, with Löwdin's projections of the states", "program": "our DFT code", "known_error": "In our tests on 61 crystals, our DFT code and VASP agreed within 0.05 eV on a centre and 1 point on a share nine times in ten, but another choice of orbitals often changes a share by 10 to 60% of itself, and typically moves a centre by 0.1 eV, or by 0.3 for an early metal's d and 0.7 for a metal's p."}, "notes": ["Our DFT code projects the states on free atoms' orbitals, made orthogonal by Löwdin's method, and our own script averages over energy, so counts and shares are approximate.", "A shell's centre is the mean energy of the middle 80% of its filled states, over all its element's atoms, and its marks are the means around their 10% and 90% points. Its count includes its share of the bonds, so a formally empty shell has one too.", "Energies are from the Fermi level, and states are counted down to −17 eV. A shell may have gaps between its marks, so its centre is a mean and needn't be a level. Weight in a distant band can pull a mark far out, and the centre too.", "Densities of states are of both spins, and are converged to about 5%, except beside narrow peaks and in dips. Those at the Fermi level are averaged over about 0.1 eV, so beside a steep edge they take in its tail.", "The rest of the states lies in shells that aren't named, such as most elements' outer s, or in no orbital, as between the atoms. Most metals' empty p shells aren't projected on, so their neighbours' counts and shares take in part of that weight.", "The d shell of Y is wide enough to take in part of the neighbours' states, so its weight in the filled states and at the Fermi level can be too high.", "These states are calculated without spin–orbit coupling, which would split Se 4p."], "values": {"filled_shells": {"Y 4d": {"electrons_per_atom": 2.0, "centre_eV": null, "lower_mark_eV": null, "upper_mark_eV": -1.2}, "P 3p": {"electrons_per_atom": 4.0, "centre_eV": -3.03, "lower_mark_eV": -4.3, "upper_mark_eV": -2.1}, "Se 4p": {"electrons_per_atom": 4.6, "centre_eV": -4.83, "lower_mark_eV": -5.5, "upper_mark_eV": -3.3}}, "states_at_the_fermi_level_per_eV_per_atom": 0.2, "mean_states_per_eV_per_atom_in_ranges_from_the_fermi_level": {"−1.5 to 0 eV": 0.099, "−0.3 to 0 eV": 0.18, "0 to 0.3 eV": 0.24, "0 to 1.5 eV": 0.38}, "shares_at_the_fermi_level_percent": {"Y 4d": 80, "P 3p": 12, "Se 4p": 3, "the rest": 5}, "states_at_the_fermi_level_per_eV_per_atom_of_its_element": {"Y 4d": 0.32, "P 3p": 0.065, "Se 4p": 0.044}}, "structure": {"cell": {"a": 5.696, "c": 11.387}, "sites": [["Y", "4c", 0, 0.5, 0], ["Y", "4e", 0, 0, 0.2427], ["P", "2a", 0, 0, 0], ["P", "4d", 0, 0.5, 0.25], ["Se", "2b", 0, 0, 0.5]], "relaxed_in": "r²SCAN", "starting_structure": "a calculated one from the Alexandria database"}, "ground_state": {"method": "r²SCAN", "program": "our DFT code", "energy_above_hull_meV_per_atom": 9, "magnetic_order": "none"}, "notes_on_the_results": {"notes": ["Part of Y 4d lies far down, among the s bands, which pull its lower mark down to −9.5 eV, and can pull its centre too, which comes out at −3.76 eV, so neither is given as a value.", "Within 1.5 eV of the Fermi level the density of states, per eV and atom and averaged over about 0.1 eV, is highest (0.59) at the upper end of that range. Within 1.5 eV of the Fermi level it is lowest (0.030) at −1.10 eV."]}, "run_times": {"this_property": ["Our DFT code, r²SCAN single point with density of states (8 atoms, 7×7×7 k-mesh, 13×13×13 k-mesh for the density of states): 13 s on 16 vCPUs (AMD EPYC)."]}}